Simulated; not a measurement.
{"formula": "CsK2RhCl6", "space_group": "Pmmn", "property": "relaxed structure and formation energy", "method": {"name": "r²SCAN+rVV10", "program": "dft"}, "notes": ["A learned potential took the relaxation's first steps, and DFT finished it. No distortion of lower symmetry was looked for, except any that an order of spins or orbitals brings, so the crystal may be unstable against one.", "The hull is built from a list of measured and predicted phases of these elements, in the same method. Most of those were relaxed by a learned potential and then loosely by DFT, which in a few left the potential's cell as it was.", "In our tests the cohesive energies of 22 transition metals missed by 0.4 eV per atom on average, and a compound carries its elements' errors in proportion.", "A label such as Cl1 counts that element's sites, in the structure's order.", "The formation energy is relative to bcc Cs, bcc K, fcc Rh and Cl₂ molecules.", "Our list of phases has no other structure of this formula, so none was compared.", "In our tests on compounds of Rh, Ir, Pd, Pt or Au with oxygen or a halogen, the gap in r²SCAN+rVV10 was typically 30 to 50% narrower than HSE06's, which may itself be too wide."], "structure": {"origin_choice": 2, "cell": {"a": 6.855, "b": 10.591, "c": 9.098}, "sites": [["Cs", "2a", 0.25, 0.25, 0.1586], ["K", "4e", 0.25, 0.0523, 0.6531], ["Rh", "2b", 0.25, 0.75, 0.333], ["Cl", "4e", 0.25, 0.5285, 0.3295], ["Cl", "4f", 0.5062, 0.25, 0.8478], ["Cl", "4f", 0.514, 0.25, 0.4784]], "relaxed_in": "r²SCAN+rVV10", "before_relaxation": {"source": "a calculated one from the Alexandria database", "space_group": "Pmmn", "origin_choice": 2, "cell": {"a": 7.035, "b": 10.907, "c": 9.149}, "sites": [["Cs", "2a", 0.25, 0.25, 0.1618], ["K", "4e", 0.25, 0.0581, 0.6517], ["Rh", "2b", 0.25, 0.75, 0.3299], ["Cl", "4e", 0.25, 0.5323, 0.3265], ["Cl", "4f", 0.5087, 0.25, 0.8509], ["Cl", "4f", 0.5175, 0.25, 0.4811]]}}, "values": {"formation_energy_eV_per_atom": -1.731, "energy_above_hull_meV_per_atom": 75, "cohesive_energy_eV_per_atom": 3.36, "band_gap_eV": 2.05, "gap_is_direct": false, "least_direct_gap_eV": 2.06, "density_g_per_cm3": 2.65, "volume_Å3_per_atom": 33.02, "magnetic_order": "none", "dimensions_of_bonding": 3, "is_polar": false, "nearest_neighbours_Å": {"Rh–Cl": 2.34, "K–Cl": 3.07, "Cs–Cl": 3.33}, "neighbours": {"Cs": "6 Cl (4 at 3.33 and 2 at 3.43 Å)", "K": "9 Cl at 3.07 to 3.78 Å", "Rh": "6 Cl (2 at 2.34, 2 at 2.35 and 2 at 2.36 Å) [RhCl₆ octahedron]", "Cl1": "1 Rh at 2.35 Å, 3 K (1 at 3.07 and 2 at 3.44 Å) and 1 Cs at 3.33 Å", "Cl2": "1 Rh at 2.34 Å, 2 K at 3.26 Å and 1 Cs at 3.33 Å", "Cl3": "1 Rh at 2.36 Å, 4 K (2 at 3.19 and 2 at 3.78 Å) and 1 Cs at 3.43 Å"}, "lowest_mixture_of_other_formulas": [{"formula": "Cs3Rh2Cl9", "space_group": "P6_3/mmc", "share_of_atoms": 0.467, "formation_energy_eV_per_atom": -1.616, "structure_is_from": "Alexandria"}, {"formula": "K3RhCl6", "space_group": "P2_1/c", "share_of_atoms": 0.333, "formation_energy_eV_per_atom": -1.784, "structure_is_from": "the Materials Project"}, {"formula": "KCl", "space_group": "Fm-3m", "share_of_atoms": 0.2, "formation_energy_eV_per_atom": -2.288, "structure_is_from": "the Materials Project"}], "energy_above_that_mixture_meV_per_atom": 75}, "notes_on_the_results": {"notes": ["No moments survive from a start with parallel spins.", "The band gap is indirect, from Γ to the zone-boundary point k = (0.5, 0, 0.5). The least direct gap lies at the zone-boundary point k = (0.5, 0, 0.5). Here k is in the reciprocal axes of the conventional cell."], "on_the_method": {"known_error": "On compounds with a large volume per atom in our tests, it missed measured formation enthalpies by 0.06 eV per atom and volumes by 1.7% on average. Its competing phases and elements may have used any of our builds. Put on one zero, their energies agreed within 0.13 meV per atom in nine of ten, but about one magnetic run in fifty ended in another state."}}, "run_times": {"relaxation_and_ground_state": ["r²SCAN+rVV10 single point (20 atoms, 16 k-points, spin-polarised): 45 s on 4 vCPUs (Intel Xeon).", "r²SCAN+rVV10 single point (20 atoms, 60 k-points): 17 s on 16 vCPUs (Intel Xeon).", "r²SCAN+rVV10 relaxation (20 atoms, 16 k-points, 6 steps): 9 s on 16 vCPUs (AMD EPYC).", "r²SCAN+rVV10 single point with band energies, 2 runs (20 atoms, 16 k-points): 14 s (bands at 25 k-points) and 23 s (bands at 41 k-points) on 16 vCPUs (Intel Xeon).", "Together these used 20 vCPU-minutes."]}}